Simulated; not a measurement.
{"formula": "Li2AmN2", "space_group": "P-3m1", "property": "relaxed structure and formation energy", "method": {"name": "r²SCAN", "program": "dft", "known_error": "On compounds of Pa to Cm in our tests, with or without rVV10, it missed over 50 measured formation enthalpies by 0.07 to 0.08 eV per atom and 147 volumes by 2.2% on average."}, "notes": ["DFT took every step of the relaxation. No distortion of lower symmetry was looked for, except any that an order of spins or orbitals brings, so the crystal may be unstable against one.", "The values with spin–orbit coupling rest on a further run, with no atom moved and the spins started along c. All the others leave it out. With Pa to Cm we haven't tested the coupling's effect on the formation energy against measurement, and it can differ much between functionals and between programs.", "The hull is built from a list of measured and predicted phases of these elements, in the same method. Most of those were relaxed by a learned potential and then loosely by DFT, which in a few left the potential's cell as it was.", "In our tests the cohesive energies of Th to Cm missed by up to 1 eV per atom.", "The density takes Am's mass number as 243.", "The states at the Fermi level are averaged over about 0.1 eV.", "The formation energy is relative to bcc Li, distorted double hcp Am (antiferromagnetic in r²SCAN, unlike the real metal) and N₂ molecules.", "Our list of phases has no other structure of this formula, so none was compared.", "Nearly all the compounds of Am from which the hull is built are copies of like elements' compounds, so a missing competing phase is likelier than usual.", "A partly filled 5f shell has several states in r²SCAN, and a calculation can end in one that is up to 0.1 eV per atom above the lowest, with another gap and another ranking of the magnetic orders. In our tests, r²SCAN's volumes for metals with moments on americium ran from 4 to 15% too large. In our tests against measurement, r²SCAN bound trivalent americium too weakly, by about 0.8 eV for each Am atom, and tetravalent by 0.4. So it can make americium divalent where it really isn't.", "The moments on americium are the spins alone, without the orbital moment. In trivalent americium, the usual kind, the orbital moment cancels the spin, so americium may really have no moment.", "Americium has no stable isotope, so this crystal is radioactive.", "DFT can miss strong correlation in the 5f bands of americium, so the real states at the Fermi level may be quite different.", "r²SCAN can give a metal moments that are too large, or that the real one lacks, and can choose the wrong order."], "values": {"formation_energy_eV_per_atom": -0.888, "energy_above_hull_meV_per_atom": 0, "cohesive_energy_eV_per_atom": 3.89, "band_gap_eV": 0.0, "states_at_fermi_level_per_eV_per_atom": 0.18, "unenhanced_sommerfeld_coefficient_mJ_per_K2_per_mol_of_atoms": 0.43, "density_g_per_cm3": 8.22, "volume_Å3_per_atom": 11.51, "magnetic_order": "ferromagnetic", "kind_of_order_is_decided_in_this_method": true, "net_moment_μB_per_formula_unit": 5.0, "formation_energy_with_spin_orbit_eV_per_atom": -0.959, "band_gap_with_spin_orbit_eV": 0.0, "states_at_fermi_level_with_spin_orbit_per_eV_per_atom": 0.21, "dimensions_of_bonding": 3, "is_polar": false, "nearest_neighbours_Å": {"Li–N": 2.07, "Am–N": 2.36}, "neighbours": {"Li": "4 N (1 at 2.07 and 3 at 2.21 Å) [LiN₄ tetrahedron, angles 104 to 114°]", "Am": "6 N at 2.36 Å, 6 Li at 2.94 Å and 6 Am at 3.50 Å [AmN₆ octahedron, angles 84 to 96°]", "N": "4 Li (1 at 2.07 and 3 at 2.21 Å) and 3 Am at 2.36 Å"}, "shortest_distances_of_other_pairs_Å": {"Li–Li": 2.33}, "lowest_mixture_of_other_formulas": [{"formula": "AmN", "space_group": "Fm-3m", "share_of_atoms": 0.4, "formation_energy_eV_per_atom": -1.298, "structure_is_by_analogy": true}, {"formula": "Li3N", "space_group": "P6/mmm", "share_of_atoms": 0.4, "formation_energy_eV_per_atom": -0.446, "structure_is_from": "the Materials Project"}, {"formula": "LiN", "space_group": "Immm", "share_of_atoms": 0.2, "formation_energy_eV_per_atom": -0.388, "structure_is_from": "OQMD"}], "energy_above_that_mixture_meV_per_atom": -113}, "structure": {"cell": {"a": 3.499, "c": 5.428}, "sites": [["Li", "2d", "1/3", "2/3", 0.3925], ["Am", "1a", 0, 0, 0], ["N", "2d", "1/3", "2/3", 0.7742]], "relaxed_in": "r²SCAN", "before_relaxation": {"source": "a guess, made by putting other elements into another crystal's structure, with its cell estimated from like compounds, by learned potentials and a fit to DFT's volumes", "space_group": "P-3m1", "cell": {"a": 3.495, "c": 5.438}, "sites": [["Li", "2d", "1/3", "2/3", 0.3937], ["Am", "1a", 0, 0, 0], ["N", "2d", "1/3", "2/3", 0.7738]]}}, "notes_on_the_results": {"notes": ["Through its 4 N, Li shares edges with 3 Li and 3 Am, and corners with 6 Li (Li–N–Li 104°) and 6 Am. Through its 6 N, Am shares edges with 6 Li and 6 Am, and corners with 12 Li.", "The relaxed crystal is itself among the listed phases, one built by analogy with a form of Li₂CeN₂."]}, "run_times": {"relaxation_and_ground_state": ["r²SCAN single point, 7 runs (spin-polarised): from 11 s (5 atoms, 240 k-points) to 44 s (5 atoms, 1,920 k-points) on 4 vCPUs (Intel Xeon), summing to 3.5 min.", "r²SCAN single point, 7 runs (spin-polarised): from 10 s (20 atoms, 180 k-points) to 50 s (10 atoms, 576 k-points, light settings) on 16 vCPUs, summing to 3.3 min.", "r²SCAN relaxation, 2 runs (spin-polarised): 10 s (5 atoms, 756 k-points, 5 steps) and 49 s (20 atoms, 180 k-points, 8 steps) on 16 vCPUs (AMD EPYC).", "r²SCAN single point with band energies (5 atoms, 1,920 k-points, bands at 348 k-points, spin-polarised): 19 s on 16 vCPUs (Intel Xeon).", "r²SCAN single point with band energies, 2 runs (5 atoms, 1,920 k-points, spin-polarised): 39 s (bands at 19 k-points) and 45 s (bands at 23 k-points) on 4 vCPUs (Intel Xeon).", "r²SCAN single point with density of states (5 atoms, 450 k-points, 3,600-point k-mesh for the density of states, spin-polarised): 9 s on 16 vCPUs (Intel Xeon).", "r²SCAN+SOC single point with density of states (5 atoms, 450 k-points, 3,600-point k-mesh for the density of states): 14 s on 16 vCPUs (AMD EPYC).", "Together these used 99 vCPU-minutes."]}}